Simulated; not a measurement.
{"step": "Mo((CH3)3CN)2Cl2* → Mo((CH3)3CN)Cl2* + (CH3)3CN*", "covered_by": "CH3*, 10 in the cell, or 5.7 a nm²", "face": "Mo(110)", "about": "Part of a network of reactions for the thermal atomic layer deposition of Mo on itself. The slab was cut from the crystal at rev-vdW-DF2's lattice (a = 3.149 Å), and is 6.7 Å thick, with its lowest 50% of atoms held. In rev-vdW-DF2's tests of this slab with Cl, CO and an adatom, a finer k-mesh than the energies' moved an energy of adsorption by up to 0.03 eV (1.5%), a wider cell (where the site was the same) by 0.02 eV (0.8%), and more held layers by 0.02 eV (0.9%), where the percentages are of those energies' mean size. ", "method": "Plane-wave PAW DFT in our DFT code. rev-vdW-DF2 made the structures and vibrations, from starts that learned potentials proposed, and r²SCAN+rVV10, optB88-vdW and RPBE are single points on those structures. optB88-vdW is close kin to rev-vdW-DF2, so their agreement shows little. RPBE has no dispersion, so it binds large fragments too weakly, to the slab and to each other. A star marks what is adsorbed. Energies are electronic, with no zero-point energy unless they say so. PET-MAD ran with D3 dispersion. The slab is Mo100, with its lowest 50 atoms held, in a cell of 1.75 nm² by 25 Å, with a dipole correction. Its k-mesh is 2×2 shifted for structures and 3×3 for energies, which are extrapolated from a Gaussian smearing of 0.2 eV. Each energy had a search for lower electronic states. rev-vdW-DF2's also tested for a magnet, and the other methods have spin only where it found one. In a bond or a structure the slab's atoms are marked (s) and the layer's (l), and z is from the slab's highest atom under the layer alone. Atoms count as bonded within 1.22 times the sum of their covalent radii plus 0.1 Å, and hollows of different stacking aren't told apart. Wavenumbers are with the slab held still, so by the reduced mass the stretch of a bond to one of its atoms is too low, by up to about half where that atom is much the lighter. The layer is held still too, so the stretch of a heavy atom's bond to one of its light atoms can be several times too low. The layer's copies are spectators, and whatever the equation names is added to them. Every structure has that same count, which stay whole on the slab but are arranged anew, and its energy is taken against the layer alone, as its own search arranged it, which needn't be the lowest way. What is added can squeeze the spectators into the rest of a small cell, which can cost more than on a wide face at this coverage. Only a metal atom that is added, bare or in a complex, may bond to spectators, and not if one of its ligands is their like. Any other bond to one counts as another species, and so as another step. Whether such a layer would form, or last at a process's temperature, isn't tested here. Each reactant and product is at its lowest found, in a cell of its own with the whole layer. But Mo((CH3)3CN)2Cl2* was sought by landing the free molecule, so a lower form may lie behind a barrier. A path may pass through such a form, and the values still count from the given one.", "the_layer_alone_in_rev-vdW-DF2": {"copies_by_their_bonds": {"C to 3 Mo; H to 1 Mo": 10}}, "search": "The learned potential PET-MAD began 18 scans and 40 guesses with the bonds half made, tried tops in 80 further arrangements of the spectators, and refined the lowest. A further search put DFT's top on the clean face among the spectators. DFT tried only the lowest few paths, and a lower one may exist. Moves between sites, of the spectators too, are taken to be faster than the step.", "known_errors": ["Against 15 barriers of small molecules on Ru, Rh, Ir and NiAl, derived from measurements (three are those of functionals that match molecular beams, one of them RPBE), the mean absolute error was 0.41 eV (46% of the mean size) in rev-vdW-DF2, 0.50 (55%) in r²SCAN+rVV10, 0.35 (39%) in optB88-vdW and 0.16 (18%) in RPBE. On average rev-vdW-DF2 put the 7 from the gas 0.56 eV (77%) too low, the 5 splittings on the surface 0.29 eV (31%) too low and the 3 recombinations 0.28 eV (22%) too high. In rev-vdW-DF2, 29 differences between them of over 0.2 eV (0.87 on average) were 58% off, and 86% had the right sign. So rev-vdW-DF2 missed our pass mark (0.2 eV and 25%, with differences under 50% off and 85% right in sign). RPBE met it. Trends between faces are barely tested. No measured case had a halogen, a precursor or a large ligand, or was on Mo or a silicide.", "In all 26 whole reactions that were checked against tabulated enthalpies (of metal halides, carbonyls and RuO₄), all four methods put the way from the gaseous precursor to the film too far uphill, by a mean 1.6 to 1.9 eV a molecule (47% to 57% of the mean size). Their spread doesn't show this error, and how it's shared among the steps is unknown.", "That check is of clean faces. Among spectators only two values were checked, water's binding among O on Ru and CO's barrier to burning among O on Rh (with 0.44 of a layer, against the measured 0.5), and the mean absolute error was 0.18 eV (20% of the mean size) in rev-vdW-DF2, 0.33 (37%) in r²SCAN+rVV10, 0.18 (21%) in optB88-vdW and 0.27 (30%) in RPBE. These are too few for a pass.", "A lower arrangement may exist. A fragment that is no step's reactant has seldom had such a start.", "Of 161 random states and tops on covered faces, a search twice as long from another seed found one lower by over 0.1 eV for 29 (18%), by 1.12 eV at most, and only a higher one for 25. It found one for 1 of the 2 that had none.", "In 14 random cases with no spin in the narrower cells, VASP's r²SCAN+rVV10 gave the saddles' heights over their two ends within 0.008 eV of this program's on average (1.0% of their mean size), and 0.04 eV at worst."], "outcome": "The top is a saddle that was converged on DFT's forces, with a negative curvature along its mode. DFT relaxations from its two sides gave the structures before and after it. Those could stop at 0.05 eV/Å, so either may be a shelf and no true minimum.", "top_above_the_reactants_eV": {"covered": {"rev-vdW-DF2": 0.85, "r²SCAN+rVV10": 0.89, "optB88-vdW": 0.93, "RPBE": 1.52, "range": "0.67 eV, 64% of their mean size (0.08 eV without RPBE)"}, "clean": {"rev-vdW-DF2": 0.43, "r²SCAN+rVV10": 0.47, "optB88-vdW": 0.45, "RPBE": 0.76}}, "top_above_the_free_molecule_eV": {"covered": {"rev-vdW-DF2": -1.62, "r²SCAN+rVV10": -2.05, "optB88-vdW": -1.87, "RPBE": 2.96, "range": "5.01 eV, 236% of their mean size (0.43 eV without RPBE)", "signs": "differ, but only by RPBE's"}, "clean": {"rev-vdW-DF2": -5.1, "r²SCAN+rVV10": -5.66, "optB88-vdW": -5.09, "RPBE": -1.57}}, "rise_of_the_top_from_the_clean_face_eV": {"rev-vdW-DF2": 3.48, "r²SCAN+rVV10": 3.61, "optB88-vdW": 3.22, "RPBE": 4.52, "range": "1.30 eV, 35% of their mean size (0.39 eV without RPBE)", "signs": "agree"}, "entrance": "PET-MAD pressed the molecule through the layer onto the slab and lifted it off in several ways, and DFT relaxed only the highest point of the lowest one or two, with the height of its centre held and springs that keep its bonds from stretching far, which can raise it. A point whose layer then moved by over 0.8 Å is passed over, so the easiest way in may be lower. It lay 4.0 Å from the slab, and at -0.32 eV against the free molecule in rev-vdW-DF2. So no clear barrier over the gas was seen, but the potential may hide one further in.", "rates": {"about": "By transition-state theory, at kT/h over the highest in free energy of the top and the two sides, with no tunnelling, diffusion or count of equivalent paths. Where two fragments meet, a constant is per site, and is to be multiplied by both coverages. The adsorbate's atoms vibrate harmonically on a rigid slab, with imaginary modes and those under 50 cm⁻¹ raised to that, which understates the entropy of what is loosely bound. They leave out the layer's own vibrations and the entropy of its arrangements. The products apart have no energy here, so no rise to them is counted.", "°C": [200, 300, 400], "forward": {"rev-vdW-DF2_zero_point_change_to_the_top_eV": -0.01, "rev-vdW-DF2_prefactor_over_the_top_at_300_°C_per_s": "3.9e+11", "log10_rate_constant_per_s": {"rev-vdW-DF2": [2.6, 4.2, 5.3], "r²SCAN+rVV10": [2.2, 3.8, 5.0], "optB88-vdW": [1.8, 3.5, 4.7], "RPBE": [-4.5, -1.7, 0.3], "range": [7.1, 5.9, 5.0], "range_without_RPBE": [0.8, 0.7, 0.6]}}, "from_the_gas": {"about": "Of an ideal gas that is trapped at every collision, and then either leaves or takes this step, on 15 sites a nm². It assumes a free way to where the path begins, which may be a ready hole in the layer, so the real chance may be orders of magnitude lower.", "collisions_per_site_and_s_at_10_Pa": [4600.0, 4200.0, 3900.0], "log10_chance_per_collision_if_the_way_in_is_free": {"rev-vdW-DF2": [0.0, 0.0, 0.0], "r²SCAN+rVV10": [0.0, 0.0, 0.0], "optB88-vdW": [0.0, 0.0, 0.0], "RPBE": [-42.0, -36.4, -32.5], "range": [42.0, 36.4, 32.5], "range_without_RPBE": [0.0, 0.0, 0.0]}}}, "in_rev-vdW-DF2": {"apart": {"Mo((CH3)3CN)2Cl2*": "Mo to 3 Mo; N to 1 Mo (×2); Cl to 3 Mo"}, "along_the_path": {"before": {"eV_against_the_top_on_the_structures_mesh": -0.08, "parting_Mo1–N15_Å": 2.28, "bonded": "Mo to 4 Mo; N to 3 Mo; N to 2 Mo; Cl to 1 Mo; Cl to 3 Mo"}, "top": {"eV_against_the_top_on_the_structures_mesh": 0.0, "parting_Mo1–N15_Å": 2.78, "bonded": "Mo to 4 Mo; N to 3 Mo; N to 2 Mo; Cl to 1 Mo; Cl to 2 Mo"}, "after": {"eV_against_the_top_on_the_structures_mesh": -0.6, "parting_Mo1–N15_Å": 3.75, "bonded": "Mo to 4 Mo; N to 3 Mo; N to 2 Mo; Cl to 1 Mo; Cl to 2 Mo"}}, "at_the_top": {"bonds_to_the_slab_Å": {"Mo1–Mo(s)": [2.3, 2.75, 3.01, 3.25], "N15–Mo(s)": [2.13, 2.19, 2.22], "N29–Mo(s)": [2.12, 2.29], "Cl30–Mo(s)": [2.56], "Cl31–Mo(s)": [2.63, 2.79]}, "own_bonds_Å": {"C2–C6": 1.54, "C6–C7": 1.53, "C6–C11": 1.53, "C6–N15": 1.52, "C16–C20": 1.54, "C20–C21": 1.53, "C20–C25": 1.52, "Mo1–N29": 2.01, "C20–N29": 1.51, "Mo1–Cl30": 2.46, "Mo1–Cl31": 2.6}, "bader_charge_e": -2.17, "bader_charges_e": {"Mo1": 0.91, "C2": -0.0, "C6": 0.32, "C7": -0.01, "C11": 0.02, "N15": -1.21, "C16": 0.01, "C20": 0.32, "C21": -0.0, "C25": 0.0, "N29": -1.16, "Cl30": -0.6, "Cl31": -0.62}, "work_function_eV": {"the_layer_alone": 3.5, "with_it": 3.55}, "wavenumbers_cm-1": "76i 88 98 106 121 130 138 154 160 167 173 187 193 199 209 218 225 230 235 252 259 272 305 330 342 357 370 389 402 407 433 473 486 500 512 528 583 756 782 844 863 880 893 896 911 931 939 997 1000 1006 1015 1129 1140 1189 1194 1202 1213 1315 1331 1334 1336 1360 1362 1390 1402 1412 1419 1424 1434 1437 1444 1449 1453 1465 1476 2741 2860 2912 2934 2943 2944 2959 2964 2985 2992 3008 3014 3026 3035 3043 3054 3059 3096", "to_the_nearest_spectators_Å": ["H22–H(l) 1.94", "H4–H(l) 1.97", "H22–H(l) 2.06"], "structure_Å": "Mo1 0.00 0.00 1.88; C2 -1.91 4.07 3.24; H3 -0.90 4.51 3.26; H4 -2.47 4.58 2.45; H5 -2.38 4.29 4.21; C6 -1.88 2.55 3.00; C7 -0.75 2.01 3.88; H8 -0.97 2.20 4.95; H9 -0.64 0.91 3.81; H10 0.21 2.48 3.65; C11 -3.24 2.00 3.45; H12 -3.36 0.96 3.14; H13 -4.05 2.58 2.99; H14 -3.35 2.08 4.55; N15 -1.68 2.19 1.54; C16 -1.95 -1.03 4.46; H17 -0.87 -0.93 4.64; H18 -2.35 -1.65 5.28; H19 -2.43 -0.05 4.53; C20 -2.23 -1.77 3.13; C21 -1.59 -3.15 3.31; H22 -1.62 -3.67 2.35; H23 -0.55 -3.07 3.64; H24 -2.16 -3.74 4.05; C25 -3.73 -1.94 2.97; H26 -3.93 -2.62 2.11; H27 -4.17 -2.43 3.85; H28 -4.24 -0.98 2.81; N29 -1.67 -1.11 1.89; Cl30 1.45 -1.87 2.55; Cl31 2.23 1.31 2.19; Mo(s) 0.72 0.46 -0.26; Mo(s) 1.55 -2.15 0.00; Mo(s) -2.18 0.43 0.28; Mo(s) -1.19 -2.07 0.06; Mo(s) -0.32 2.97 0.10; Mo(s) -2.97 3.02 -0.02; Mo(s) 3.43 0.41 0.02; Mo(s) 2.44 3.01 -0.01; H(l) -0.10 -4.83 2.00; H(l) -4.39 4.77 2.04; H(l) -3.16 -5.00 2.03"}}, "notes": ["In RPBE the reactant lies above the free molecule at this structure, so barriers and rates from that state mean little there."], "doubts": ["Some of these results are doubtful; see the notes after them."], "notes_on_the_results": {"doubts": ["In Mo((CH3)3CN)2Cl2* one Mo–Cl bond is 2.96 Å, against another's 2.36, so that ligand has nearly left.", "In rev-vdW-DF2 1 of 5 starts of Mo((CH3)3CN)2Cl2* on the clean face didn't stay as they were. The lowest of those became Mo((CH3)3CN)2Cl* + Cl*, 0.01 eV below the given state, which may be short-lived.", "On PET-MAD 58 of 112 starts of Mo((CH3)3CN)2Cl2* on the clean face broke up, so it may split as it lands. Its state is only the lowest that stayed whole."]}, "run_times": ["a search for a fragment's layers with the learned potential PET-MAD (188 atoms): 8,677 s on 16 vCPUs (Intel Xeon).", "anneals by molecular dynamics, and relaxations with a learned potential, and not DFT (140 atoms): 128 s on one shared H100.", "relaxations with a learned potential, and not DFT (140 atoms): 3 s on one shared H100.", "rev-vdW-DF2 relaxation of a slab in our DFT code, 4 runs (140 atoms): 132 to 286 s each on 16 vCPUs (AMD EPYC, Intel Xeon).", "rev-vdW-DF2 single point on a slab in our DFT code, with a search for lower electronic states, 3 runs (140 atoms): 81 to 1,208 s each on 16 vCPUs (AMD EPYC, Intel Xeon).", "a search for a fragment's poses with the learned potential PET-MAD (131 atoms): 2,173 s on 16 vCPUs (AMD EPYC).", "a search for a step's saddles with the learned potential PET-MAD, 3 runs (131 to 171 atoms): 1,050 to 3,665 s each on 16 vCPUs (AMD EPYC, Intel Xeon).", "a search for a fragment's poses among spectators with the learned potential PET-MAD (171 atoms): 2,178 s on 16 vCPUs (AMD EPYC).", "rev-vdW-DF2 search for a saddle and its ends in our DFT code, with the learned potential PET-MAD choosing the steps, 3 runs (171 atoms): 598 to 2,876 s each on 16 vCPUs (AMD EPYC, Intel Xeon).", "r²SCAN+rVV10 single point on a slab in our DFT code, with a search for lower electronic states, 2 runs (140 to 171 atoms): 466 to 563 s each on 16 vCPUs (Intel Xeon).", "optB88-vdW single point on a slab in our DFT code, with a search for lower electronic states, 2 runs (140 to 171 atoms): 108 to 126 s each on 16 vCPUs (AMD EPYC).", "RPBE single point on a slab in our DFT code, with a search for lower electronic states, 2 runs (140 to 171 atoms): 157 to 227 s each on 16 vCPUs (AMD EPYC, Intel Xeon).", "a run of our DFT code that needed more memory (171 atoms): 844 s on 16 vCPUs (Intel Xeon).", "rev-vdW-DF2 single point on a slab in our DFT code, with a search for lower electronic states (171 atoms): 349 s on 32 vCPUs (AMD EPYC).", "rev-vdW-DF2 force constants of an adsorbate by finite differences in our DFT code, 6 runs (171 atoms): 1,138 to 4,330 s each on 16 vCPUs (AMD EPYC, Intel Xeon)."]}